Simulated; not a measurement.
{"formula": "Ba3AcMn2O8", "space_group": "Amm2", "property": "magnetocrystalline anisotropy and orbital moments", "method": {"name": "r²SCAN with spin–orbit coupling, by second variation with a local stand-in for r²SCAN's exchange–correlation kernel in the spins' response", "program": "dft", "known_error": "On 20 ferromagnetic metals in our tests, given their measured structures and orders, it had the measured easy direction for 15 and the anisotropy constant within a factor of two for 10, but another order can reverse its sign."}, "notes": ["These values belong to the calculated collinear order, which may well not be the real one, and another order would have others.", "The finest k-mesh has 2,400 points, with 120 empty bands and a smearing of 0.1 eV.", "An element's sites are numbered as they come in the structure.", "The remaining notes are on the crystal's structure and ground state.", "r²SCAN+U can choose the wrong magnetic order, or give one to a crystal that really has none."], "caution": "The crystal's structure or ground state is in some doubt; see the notes after the results.", "values": {"anisotropy_constant_MJ_per_m3": null}, "structure": {"cell": {"a": 5.658, "b": 5.657, "c": 12.977}, "sites": [["Ba", "2a", 0, 0, 0], ["Ba", "2a", 0, 0, 0.2854], ["Ba", "2b", 0.5, 0, 0.4947], ["Mn", "2a", 0, 0, 0.6397], ["Mn", "2b", 0.5, 0, 0.1386], ["Ac", "2b", 0.5, 0, 0.7765], ["O", "2a", 0, 0, 0.4927], ["O", "2a", 0, 0, 0.7927], ["O", "2b", 0.5, 0, 0.2896], ["O", "2b", 0.5, 0, 0.9816], ["O", "8f", 0.2569, 0.2451, 0.6442]], "relaxed_in": "r²SCAN+U (U = 1.7 eV on Mn)", "starting_structure": "a guess, made by putting other elements into another crystal's structure, and relaxing or resizing it with learned potentials"}, "ground_state": {"method": "r²SCAN+U", "program": "dft", "energy_above_hull_meV_per_atom": 0, "magnetic_order": "ferromagnetic", "kind_of_order_is_decided_in_this_method": false}, "notes_on_the_results": {"notes": ["None of the figures below is given as a value, since it is an oxide or a halide that comes out as a metal, which is often false and then spoils the anisotropy.", "Spin–orbit coupling is added to the collinear state by second variation. In r²SCAN the spin moments within atomic spheres are Mn1 2.97, Mn2 3.03 μB. This calculation leaves out the U, so its moments and gap differ from the ground state's. The net spin moment gives μ₀M = 0.39 T.", "The easiest direction comes out as a. Spins along b cost 0.0038 meV per magnetic atom more, and along c, the hardest, 0.3727. The barrier between the first two is K = 0.006 MJ/m³, to within about 0.040 from the k-points and their smearing.", "Orbital moments within atomic spheres, in second variation, with the spins along a and then along b, and positive where parallel to the atom's spin: Mn1 −0.014 and −0.016; Mn2 −0.018 and −0.016; O1 0.002 and 0.002 μB.", "The remaining notes are on the crystal's structure and ground state.", "The magnetic order is undecided, since the lowest states are too close to rank with confidence.", "The crystal comes out as a metal with its U, which suits insulators: a U favours moments, and an order of charges or orbitals that would open a gap can be missed."]}, "run_times": {"this_property": ["r²SCAN single point with force-theorem magnetic anisotropy, 2 runs (14 atoms, 300 k-points, spin-polarised): 2.2 min and 12 min (2,400-point k-mesh for the non-self-consistent bands) on 16 vCPUs (Intel Xeon).", "pymatgen, Ewald sums of magnetic dipoles: 1 s on 4 vCPUs (AMD EPYC).", "Together these used 3.7 vCPU-hours."]}}